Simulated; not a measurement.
{"formula": "K2Sn3Br8", "space_group": "C2/m", "property": "band gap", "method": {"name": "HSE06, without phonons or spin–orbit coupling, but for the values that name the coupling", "program": "dft", "known_error": "In our tests on 31 oxides and halides of Zn, Cd, Ga, In, Ge, Sn or Sb, HSE06's gap was nearly always narrower than the measured one, by 0.55 eV on average."}, "notes": ["HSE06's band edges were sought on its k-mesh, at points where the ground state's bands lie at or near their edges, and where its own levels pointed to a narrower gap. So a place that symmetry doesn't fix is usually taken from those bands, and is only rough.", "The change that spin–orbit coupling makes to the gap is from HSE06 made self-consistent with it.", "Coordinates of k are in the reciprocal axes of the conventional cell."], "structure": {"cell": {"a": 15.934, "b": 8.491, "c": 7.492, "beta": 107.89}, "sites": [["K", "4i", 0.2613, 0, 0.8291], ["Sn", "2a", 0, 0, 0], ["Sn", "4h", 0, 0.255, 0.5], ["Br", "4i", 0.1209, 0, 0.3956], ["Br", "4i", 0.3884, 0, 0.5612], ["Br", "8j", 0.1121, 0.242, 0.8978]], "relaxed_in": "r²SCAN+rVV10", "starting_structure": "a calculated one from the Open Quantum Materials Database"}, "values": {"band_gap_eV": 3.22, "gap_type": "indirect", "valence_top_at": "near k = (0, 0.5, 0)", "conduction_bottom_at": "zone-boundary point k = (1, 0, 0)", "least_direct_gap_eV": 3.36, "least_direct_gap_at": "zone-boundary point k = (1, 0, 0)", "band_gap_with_spin_orbit_eV": 3.16, "least_direct_gap_with_spin_orbit_eV": 3.3}, "ground_state": {"method": "r²SCAN+rVV10", "program": "dft", "energy_above_hull_meV_per_atom": 57, "band_gap_eV": 2.74, "band_gap_with_spin_orbit_eV": 2.69, "magnetic_order": "none"}, "run_times": {"this_property": ["HSE06 single point with band energies, 2 runs (13 atoms): 13 s (8 k-points, bands at 1 k-point) and 26 s (24 k-points, bands at 7 k-points) on 16 vCPUs (Intel Xeon).", "HSE06+SOC single point with band energies (13 atoms, 8 k-points, bands at 1 k-point): 72 s on 16 vCPUs (Intel Xeon).", "Together these used 30 vCPU-minutes."]}}